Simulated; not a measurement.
{"material": "amorphous Zr₄₅Sr₃₃Al₁₇La₅ oxynitride with 38% N", "nominal_atomic_percent": {"Al": 7.36, "La": 2.16, "N": 21.56, "O": 35.17, "Sr": 14.28, "Zr": 19.47}, "how_its_cells_were_made": "The learned potential PET-MAD-S 1.6 cooled 6 melts of about 98 atoms (starting temperature 3700 to 4400 K) at 81 to 96 K/ps, with its pressure corrected to DFT's, to 45% of their starting temperature, and then to 300 K in a few ps. VASP, in r²SCAN+rVV10 without spin, then relaxed each glass's atoms and volume at 0 K. Springs kept the hot anions from pairing. So fast a quench leaves more disorder than a real glass has, and the composition may really crystallise or unmix.", "cell": "Number 2 of 6. One cell's values scatter about the glass's.", "atoms_in_the_cell": {"Al": 7, "La": 2, "N": 21, "O": 34, "Sr": 14, "Zr": 19}, "structure": {"method": "A learned potential's quench, last relaxed in r²SCAN+rVV10 by our DFT code.", "cubic_cell_side_angstrom": 11.512, "positions_angstrom": {"Al": [[5.8, 10.24, 2.69], [5.2, 0.93, 10.22], [6.5, 8.22, 3.93], [1.98, 7.61, 7.47], [5.78, 9.21, 10.88], [4.88, 6.55, 6.11], [6.94, 8.05, 6.89]], "La": [[8.55, 4.87, 7.25], [0.6, 7.36, 1.41]], "N": [[6.44, 7.16, 5.35], [4.45, 4.77, 5.68], [2.95, 6.99, 2.45], [9.33, 5.88, 5.08], [10.23, 8.71, 4.73], [6.33, 2.72, 3.79], [4.88, 8.71, 3.21], [9.74, 2.12, 11.03], [10.61, 5.94, 2.55], [1.65, 4.41, 4.0], [4.68, 0.09, 2.92], [10.09, 8.63, 1.88], [3.1, 7.28, 5.92], [3.27, 2.62, 2.58], [7.28, 8.14, 10.41], [4.45, 1.36, 6.17], [6.72, 1.99, 10.0], [4.6, 7.72, 11.13], [1.71, 1.25, 5.08], [1.45, 9.54, 3.05], [10.28, 3.25, 7.42]], "O": [[7.24, 5.02, 9.61], [10.4, 5.99, 8.13], [7.31, 7.3, 2.56], [10.19, 10.72, 10.44], [1.86, 5.9, 7.93], [4.13, 2.02, 9.09], [10.75, 2.89, 4.15], [1.77, 3.48, 7.04], [2.61, 8.5, 8.82], [7.23, 1.27, 1.41], [8.64, 7.79, 7.29], [8.63, 1.44, 5.85], [10.77, 0.17, 7.36], [7.27, 9.87, 3.64], [10.09, 11.47, 1.84], [5.17, 10.68, 10.0], [10.94, 6.72, 11.07], [0.45, 6.04, 5.72], [6.63, 9.73, 6.98], [10.54, 0.04, 4.51], [8.25, 4.24, 1.22], [4.47, 1.28, 0.26], [0.5, 2.13, 1.51], [0.37, 8.44, 7.33], [5.61, 7.1, 7.79], [5.08, 5.3, 1.95], [4.58, 4.98, 9.83], [6.62, 3.46, 7.26], [0.87, 3.89, 9.95], [3.26, 10.1, 5.37], [2.3, 11.5, 7.8], [1.42, 0.2, 11.14], [1.97, 4.87, 0.86], [5.98, 9.87, 0.98]], "Sr": [[0.82, 10.46, 5.94], [9.05, 1.08, 8.82], [8.53, 10.51, 5.77], [3.23, 10.72, 0.91], [8.44, 10.15, 0.71], [4.35, 9.94, 7.68], [0.88, 10.34, 9.21], [8.74, 1.54, 3.35], [8.61, 6.45, 0.4], [2.54, 6.21, 10.24], [7.07, 4.99, 3.35], [9.79, 8.15, 9.41], [11.04, 4.19, 0.47], [2.45, 2.56, 11.33]], "Zr": [[5.93, 6.66, 9.76], [2.85, 1.76, 7.36], [2.98, 8.43, 4.03], [0.27, 4.46, 8.22], [3.08, 4.81, 2.46], [10.43, 7.33, 6.27], [10.99, 4.92, 4.27], [7.91, 2.61, 0.12], [2.39, 5.12, 5.87], [10.56, 1.71, 6.03], [5.21, 1.87, 2.2], [10.96, 10.06, 3.15], [5.77, 3.53, 9.07], [1.32, 2.41, 3.41], [11.03, 0.69, 0.24], [9.34, 7.42, 3.35], [4.81, 7.28, 1.64], [5.54, 2.99, 5.59], [3.52, 0.38, 4.62]]}}, "density": {"method": "The volume that VASP's r²SCAN+rVV10 gave after the learned potential's quench.", "known_error": "It was 4% from the measured density (root mean square) in 45 oxide glasses and dense films.", "g_per_cm3": 4.64}, "thermal_conductivity": {"method": "Calculated by the harmonic theory of Allen and Feldman, in r²SCAN+rVV10 without spin, by our plane-wave PAW DFT code. That relaxed the cell's atoms again at its volume, to 0.003 eV/Å, and found its force constants by perturbation theory, at 500 eV and Γ. They were interpolated to 4×4×4 wavevectors, with the long-ranged forces of the Born charges. A mode's diffusivity sums its couplings to the others by the heat flux, and we gave that sum's delta function a Gaussian's standard deviation of 1 meV, which is four spacings of the lower half of the modes. The modes have Bose–Einstein statistics, and the structure is frozen at every temperature. Anharmonicity, the long free paths of sound waves, any electrons' heat and a film's interfaces are left out.", "known_error": "It usually reads low, and it failed its check on films. For about 55 bulk oxide glasses at room temperature, it gave a median 0.8 of the measured value, and 0.65 to 1.1 for eight in ten. About a quarter of those were measured as diffusivities, which we multiplied by our own heat capacities. For 19 oxide and nitride films the median was 0.8 too, but that range was 0.5 to 1.6, and it predicted the changes between one laboratory's films no better than assuming none. In–Zn and In–Ga–Zn oxides read 0.45 to 0.75, and no oxide of Hf or Zr could be checked. Other temperatures are nearly unchecked, and the cold values can be much lower still, as Si₃N₄'s was at 100 K.", "cautions": ["Some of these results are doubtful; see the notes after them."], "at_300_k_w_per_m_k": 0.711, "along_x_y_and_z_at_300_k_w_per_m_k": [0.711, 0.749, 0.672], "by_temperature_w_per_m_k": {"100 K": 0.396, "150 K": 0.52, "200 K": 0.607, "250 K": 0.668, "300 K": 0.711, "400 K": 0.764, "500 K": 0.794, "600 K": 0.811}, "notes_on_the_results": {"cautions": ["In this cell, some interpolated modes away from Γ are imaginary, and are left out."]}}, "dielectric_response": {"method": "Perturbation theory in r²SCAN+rVV10 by our DFT code, on a shifted 2×2×2 mesh, with the ions' part from the harmonic modes at Γ. One soft mode can dominate that part in a cell.", "known_error": "These weren't themselves checked against measurements. In 356 oxide cells both constants were a median 2% above those of a method in VASP, whose static constant erred by about 25% against measured oxides. That one was 1.6 to 1.8 times too high for five of nine films with much La or Zr, and only 0.4 to 0.6 of the four highest measured constants, those of Nb₂O₅, SrTa₂O₆, LaLuO₃ and a bismuth borate.", "electronic_dielectric_constant": 4.44, "static_dielectric_constant": 17.2, "mean_born_charges_e": {"Al": 2.64, "La": 3.7, "N": -2.81, "O": -2.42, "Sr": 2.56, "Zr": 4.18}}, "run_times": ["r²SCAN+rVV10 relaxation, perturbation theory with a field and Allen–Feldman sums in our DFT code (97 atoms): 589 s on 16 vCPUs (AMD EPYC)."]}